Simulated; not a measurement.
{"formula": "EuBr3·6H2O", "space_group": "P2/c", "property": "effective masses", "method": {"name": "r²SCAN+rVV10 without spin–orbit coupling or phonons, as the bare bands' conductivity masses, averaged over each edge's carriers at 300 K", "program": "The DFT code and BoltzTraP2 26.3.1"}, "notes": ["A carrier's mass is the harmonic mean over directions.", "The distance to the next band is the least at one k-point, among the states within 0.1 eV of the edge.", "A density-of-states mass is that of one band with both spins which would hold as many carriers.", "Spin–orbit coupling on its heavy atoms can change the masses markedly.", "The moments are held in their order, which a real crystal may have lost at 300 K. Another order, even of nearly the same energy, can halve or double a heavy mass.", "Values are capped at 50 mₑ. A heavier mass is only rough, and the interpolation's noise can make it far too light.", "Coordinates of k are in the reciprocal axes of the conventional cell.", "The remaining notes are on the crystal's structure and ground state.", "r²SCAN puts Eu's filled 4f levels too high, which narrows the gap of a compound of divalent Eu or closes it, and its volume can be 5% too small. It also binds trivalent Eu too weakly, by about 0.6 eV for each Eu atom beyond its usual error, in our test against measurement.", "Beside the open 4f shell of trivalent Ce, Eu or Yb, the gap in r²SCAN+rVV10 usually opens at the 4f levels, and was 4 to 8 times too narrow in our tests on five oxides.", "r²SCAN+rVV10 can choose the wrong magnetic order, or give one to a crystal that really has none."], "caution": "Some of these results are doubtful; see the notes after them.", "values": {"electron_mass_mₑ": "over 50", "electron_masses_by_direction_mₑ": {"along b": "over 50", "at 6° from a": "over 50", "at 6° from the normal to the ab plane": "over 50"}, "electron_density_of_states_mass_mₑ": 17, "effective_density_of_conduction_states_at_300_K_per_cm3": 1.8e+21, "conduction_bottom_at": "zone-boundary point k = (0.5, 0.5, −0.5)", "distance_to_the_next_conduction_band_of_its_spin_eV": 0.0, "distance_to_the_conduction_bottom_of_the_other_spin_eV": 3.98, "hole_mass_mₑ": 7.6, "hole_masses_by_direction_mₑ": {"at 14° from c": 3.2, "at 14° from the normal to the bc plane": 16, "along b": 46}, "hole_density_of_states_mass_mₑ": 5.9, "effective_density_of_valence_states_at_300_K_per_cm3": 3.6e+20, "valence_top_at": "Γ", "distance_to_the_next_valence_band_of_its_spin_eV": 0.0, "distance_to_the_valence_top_of_the_other_spin_eV": 0.07}, "structure": {"cell": {"a": 8.026, "b": 6.736, "c": 12.452, "beta": 127.16}, "sites": [["Eu", "2e", 0, 0.169, 0.25], ["O", "4g", 0.0524, 0.4251, 0.1404], ["O", "4g", 0.2739, 0.0715, 0.2306], ["O", "4g", 0.3285, 0.3148, 0.434], ["H", "4g", 0.0322, 0.4536, 0.8908], ["H", "4g", 0.1935, 0.4707, 0.1778], ["H", "4g", 0.2532, 0.1018, 0.1463], ["H", "4g", 0.3319, 0.0622, 0.7535], ["H", "4g", 0.3667, 0.3408, 0.5235], ["H", "4g", 0.4563, 0.2642, 0.4509], ["Br", "2f", 0.5, 0.6355, 0.25], ["Br", "4g", 0.2002, 0.1595, 0.9469]], "relaxed_in": "r²SCAN+rVV10", "starting_structure": "a measured one from the Crystallography Open Database"}, "ground_state": {"method": "r²SCAN+rVV10", "program": "dft", "energy_above_hull_meV_per_atom": 0, "magnetic_order": "ferromagnetic", "kind_of_order_is_decided_in_this_method": false}, "notes_on_the_results": {"notes": ["Electrons, whose edge lies at the zone-boundary point k = (0.5, 0.5, −0.5): 69 mₑ along b, 100 at 6° from a and 250 at 6° from the normal to the ab plane, with a harmonic mean of 110. Their density-of-states mass, that of one band with both spins which would hold as many carriers as all their valleys do, is 17.0 mₑ. Two bands of one spin meet at the edge, to within 5 meV. The other spin's edge lies about 3.98 eV higher.", "HSE06 puts the conduction bottom at zone-boundary point k = (0.5, 0.5, 0), so the electrons' masses may differ from these.", "The gap of these bands, 0.29 eV, is well under HSE06's, 2.18, so their edges may be other states than the real ones, or have other shapes.", "The remaining notes are on the crystal's structure and ground state.", "Its Eu has a moment of about 6 μB, which marks it as trivalent, or nearly so. The real trivalent ion has no moment in its ground state, since its orbital moment, which is left out here, cancels its spin. r²SCAN+rVV10 also puts its one empty majority-spin 4f level at or just above the Fermi level, which closes any real gap or makes it far too narrow.", "The magnetic order is undecided, since the lowest states are too close to rank with confidence."], "on_the_method": {"known_error": "We have no test on magnets or on crystals of molecules or on bands as narrow as its electrons' and holes', whose masses depend strongly on the functional, and whose real carriers often hop as small polarons."}}, "run_times": {"this_property": ["r²SCAN+rVV10 single point with band energies, 6 runs (44 atoms, 72 k-points, spin-polarised): from 17 s (bands at 1 k-point) to 88 s (bands at 320 k-points) on 16 vCPUs (AMD EPYC), summing to 5.2 min.", "BoltzTraP2, band interpolation and Boltzmann transport (44 atoms, 25 bands, 314 irreducible k-points): 8 s on 4 vCPUs (Intel Xeon).", "Together these used 84 vCPU-minutes."]}}